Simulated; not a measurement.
{"formula": "Ba3Al2Se6", "space_group": "C2/c", "property": "band gap under pressure", "method": {"name": "r²SCAN+rVV10, from cells of slightly less and more volume with the shape and atoms relaxed, at 0 K", "program": "dft", "known_error": "In our tests of r²SCAN on nine mostly stiff crystals without moments, the gap's dE/d ln V was on average 1.0 eV from the measured one and its dE/dP 7 meV per GPa, though a soft crystal's error per GPa can be many times that."}, "notes": ["The remaining notes are on the crystal's structure and ground state.", "The gap in r²SCAN+rVV10 is typically 20 to 30% too narrow, by our tests."], "structure": {"cell": {"a": 9.422, "b": 14.949, "c": 9.388, "beta": 91.79}, "sites": [["Ba", "4e", 0, 0.0354, 0.25], ["Ba", "8f", 0.0956, 0.3616, 0.0123], ["Al", "8f", 0.1837, 0.1639, 0.5652], ["Se", "8f", 0.0628, 0.1418, 0.9575], ["Se", "8f", 0.1805, 0.4533, 0.3335], ["Se", "8f", 0.2243, 0.3083, 0.6718]], "relaxed_in": "r²SCAN+rVV10", "starting_structure": "a guess, made by putting other elements into another crystal's structure, and relaxing or resizing it with learned potentials"}, "values": {"gap_slope_with_pressure_meV_per_GPa": -79.8, "gap_slope_with_log_volume_eV": 2.66, "least_direct_gap_slope_with_log_volume_eV": 2.54, "hydrostatic_bulk_modulus_GPa": 33.4}, "ground_state": {"method": "r²SCAN+rVV10", "program": "dft", "energy_above_hull_meV_per_atom": 7, "band_gap_eV": 2.98, "magnetic_order": "none"}, "notes_on_the_results": {"notes": ["With 2% less and more volume (steps of 0.02 in ln V), and the shape and atoms relaxed, the pressure changes by +0.70 and −0.64 GPa, which is a bulk modulus of 33.4 GPa. Each 1% of volume changes a by 0.26%, b by 0.25% and c by 0.49%, and the angles too.", "The r²SCAN+rVV10 gap changes by −56 meV when squeezed and by +51 meV when stretched, so dE/d ln V is 2.66 eV and dE/dP is −79.8 meV per GPa.", "The least direct gap changes by −54 meV when squeezed and by +48 meV when stretched, so its dE/d ln V is 2.54 eV and its dE/dP is −76.0 meV per GPa."]}, "run_times": {"this_property": ["r²SCAN+rVV10 relaxation in a fixed cell, 7 runs (22 atoms, 63 k-points): from 31 s (3 steps) to 38 s (5 steps) on 16 vCPUs (AMD EPYC), summing to 4.0 min.", "r²SCAN+rVV10 single point with band energies, 3 runs (22 atoms, 16 k-points, bands at 38 k-points): 17 to 21 s each on 16 vCPUs (AMD EPYC), summing to 57 s.", "Together these used 79 vCPU-minutes."]}}